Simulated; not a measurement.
{"material": "amorphous SiO₂/largely crystalline HfO₂ with an oxide layer of 50% In and 50% Th", "family": "dipole layers between amorphous silica and largely crystalline hafnia", "design": {"dopant": "Th", "codopant": "In", "share": 50}, "added_cations_1e14_per_cm2": {"In": 3.63, "Th": 3.63}, "method": "Learned potentials made this structure. NEP89 quenched the two films, and PET-MAD relaxed them, and then, with every mass set to 25 u, melted the middle of the stack at 5000 K, held it at 3200 K for 4.5 ps, cooled it to 1400 K in 9 ps and then to 100 K, and relaxed it. r²SCAN at 500 eV (PAW, Γ point, dipole correction) then relaxed it for up to 12 steps, towards 0.12 eV/Å. Atoms tagged 0 stayed where the potentials put them, and those tagged 2 moved as one body. The undoped stacks' and crystalline oxides' values were calculated beforehand in the DFT code, with the same PAW files. A threshold shift is the vacuum step of a blank, which is the same stack with a layer of HfO₂, less this stack's.", "check_against_measurements": "This method missed its check: for six elements, differences between mean shifts were 0.32 V off, where 0.25 was allowed and predicting no change gives 0.44. That supports a large change's direction, and not its size. The other quantities are unchecked. No measured shift was compared for In. No measured shift was compared for Th.", "limits": "There is no silicon channel, gate metal or fixed charge, and the layer was put at the interface by hand. The potentials have no explicit long-range electrostatics. PET-MAD's energies favour large dipoles more than r²SCAN's do, so it probably exaggerates differences between layers. The slab's free faces can set its gap. The melt's height is fixed by an assumed volume for each oxide, which the added thickness mostly repeats.", "note": "This is one small glass. Its step scatters from glass to glass by 0.6 to 1.2 V, depending on the layer, so only the mean of many is a prediction. A state's shares are as the DFT code divides it among the atoms, and another division would give other shares.", "zero_of_the_shifts": "The blank only adds HfO₂ to HfO₂, which should shift nothing, yet its vacuum step lies 0.26 ± 0.05 V from that of the stack with no layer, for an unknown cause. So the zero of these shifts is unsure by about that much, and those from the blank were mostly more negative than the measured ones. This layer's mean shift is negative from the blank and positive from the stack with no layer, so the calculation doesn't show which way it moves a threshold.", "threshold_shift_of_all_cells_V": {"mean": -0.2, "standard_error": 0.065, "cells": 126, "mean_from_the_stack_with_no_layer": 0.063}, "r2SCAN": {"vacuum_step_hafnia_less_silica_eV": -1.484, "slab_gap_eV": 3.102, "highest_filled_state_shares": {"Si": 0.0, "O": 0.95, "Hf": 0.04, "Th": 0.0, "In": 0.0}, "lowest_empty_state_shares": {"Si": 0.02, "O": 0.52, "Hf": 0.1, "Th": 0.01, "In": 0.35}, "threshold_shift_V": -0.06, "largest_force_left_eV_per_angstrom": 0.114, "dopants": {"In": {"effective_coordination_number": 3.84, "oxygen_bond_angstrom": 2.078, "share_of_its_oxygens_on_Si": 0.23, "share_of_its_oxygens_on_Hf": 0.62}, "Th": {"effective_coordination_number": 4.57, "oxygen_bond_angstrom": 2.273, "share_of_its_oxygens_on_Si": 0.44, "share_of_its_oxygens_on_Hf": 0.5}}, "Si_O_Si_bridges": 41, "oxygens_on_one_Si": 14, "O_O_bonds": 0}, "structure_from_the_learned_potentials": {"cell_angstrom": [10.5, 10.5, 29.0], "elements": "Si O Si Si Si O O O O Si O O Si O O O O O Si O O Si O O Si Si O Si O Si O O O O Si O O Si O Si O O O Si Si O Si Si Si O Si O O O Si O O O O O O O O Si O O O O O Si O O Hf O Hf O O O O O O Hf O O O Hf Hf O Hf O O Hf Hf Hf O O Hf O Hf O O Hf Hf Hf O Hf O O O Hf O O Hf Hf Hf O O O O O O Hf O O Hf O O O O O O O O O O Hf O O Hf Hf O O O O O Th In In O Th O O O O O O Th O In O O O Th O In O", "tags": "0000100111000100000111001101100111011011100001101100001110011011110010002212121222122121222221112111211221222211221221211221112222211111121111111111111111111111111111", "positions_angstrom": [[8.664, 9.329, 6.012], [10.185, 8.838, 5.951], [7.684, 6.596, 5.865], [7.259, 2.282, 8.291], [8.941, 8.699, 10.945], [2.057, 10.131, 5.933], [5.978, 1.662, 7.497], [5.197, 5.44, 10.274], [6.074, 9.344, 12.265], [2.821, 2.383, 8.865], [9.453, 3.037, 5.018], [3.985, 9.291, 7.408], [4.941, 5.082, 6.038], [10.307, 0.305, 9.04], [10.035, 4.465, 7.267], [1.264, 8.725, 7.997], [8.048, 9.364, 7.532], [1.68, 3.224, 8.065], [7.469, 8.053, 8.332], [3.671, 10.402, 12.021], [3.566, 7.282, 9.249], [4.091, 3.295, 16.42], [6.226, 5.941, 5.522], [8.746, 0.332, 5.402], [5.283, 4.409, 8.976], [3.878, 6.45, 10.619], [8.416, 2.32, 7.176], [9.309, 1.078, 10.112], [4.152, 3.263, 9.122], [5.539, 1.998, 5.952], [4.389, 0.881, 5.681], [2.312, 9.509, 16.253], [10.342, 8.368, 10.183], [7.849, 1.391, 9.486], [3.386, 0.126, 6.723], [2.452, 1.95, 10.426], [0.552, 4.936, 9.705], [2.026, 5.938, 5.886], [9.024, 10.352, 11.195], [4.689, 9.227, 11.509], [6.746, 3.717, 8.888], [6.88, 1.986, 5.029], [7.811, 8.13, 5.264], [4.512, 8.522, 8.71], [0.859, 4.606, 8.181], [9.943, 2.334, 10.868], [2.343, 0.543, 11.332], [1.22, 8.806, 6.375], [2.646, 5.558, 14.954], [1.244, 5.248, 14.18], [9.922, 4.499, 5.638], [8.8, 5.603, 5.243], [1.813, 5.718, 7.487], [5.887, 7.891, 8.191], [1.425, 8.256, 15.692], [2.949, 5.3, 11.324], [8.13, 5.513, 14.821], [4.932, 5.23, 7.642], [3.539, 5.602, 5.42], [1.922, 9.89, 10.272], [2.991, 4.478, 16.146], [0.9, 5.006, 5.122], [4.834, 9.529, 9.917], [0.699, 9.449, 9.32], [7.81, 8.175, 9.911], [0.849, 8.588, 14.187], [4.967, 3.49, 5.728], [1.839, 7.519, 5.633], [2.562, 7.058, 15.68], [8.409, 1.913, 5.605], [7.998, 6.759, 7.48], [3.024, 1.074, 7.966], [6.14, 5.249, 22.456], [7.251, 3.5, 22.165], [3.706, 0.147, 19.974], [9.973, 10.497, 21.968], [4.875, 10.392, 18.405], [7.582, 1.75, 23.979], [3.257, 4.766, 19.807], [4.773, 1.747, 23.931], [9.972, 3.492, 21.964], [3.475, 10.497, 23.554], [4.873, 3.481, 17.828], [2.003, 10.496, 22.162], [7.253, 0.002, 22.166], [1.662, 0.88, 16.938], [0.888, 1.746, 22.445], [6.012, 5.216, 20.296], [0.89, 8.747, 22.447], [2.331, 8.748, 23.977], [2.33, 1.749, 23.971], [8.728, 3.497, 23.552], [0.89, 5.246, 22.446], [1.716, 3.384, 19.482], [8.453, 3.212, 18.324], [6.98, 5.902, 17.537], [6.14, 8.751, 22.454], [6.5, 8.809, 20.299], [10.37, 6.936, 19.788], [6.88, 8.668, 17.726], [4.724, 10.5, 21.971], [6.96, 6.922, 19.134], [3.407, 6.911, 19.88], [8.727, 10.499, 23.554], [7.584, 5.248, 23.982], [0.018, 0.089, 19.77], [10.025, 1.748, 23.924], [4.774, 5.248, 23.93], [2.002, 6.997, 22.164], [6.137, 1.75, 22.455], [5.661, 0.003, 15.134], [8.854, 8.243, 12.487], [3.476, 6.996, 23.556], [3.473, 3.497, 23.554], [6.853, 10.458, 19.184], [9.97, 6.996, 21.964], [4.774, 8.746, 23.927], [8.58, 5.834, 19.92], [2.331, 5.247, 23.976], [3.295, 2.212, 19.952], [7.963, 0.56, 13.725], [8.73, 6.997, 23.555], [7.584, 8.753, 23.981], [0.631, 1.925, 20.41], [4.928, 3.543, 19.801], [4.761, 7.21, 18.502], [4.722, 6.997, 21.971], [10.026, 5.245, 23.921], [4.722, 3.497, 21.972], [2.003, 3.499, 22.159], [10.026, 8.742, 23.923], [5.683, 2.73, 12.567], [10.256, 10.418, 17.713], [0.49, 8.768, 20.419], [0.534, 4.898, 20.257], [8.852, 9.008, 17.061], [0.796, 2.594, 17.829], [7.252, 7.0, 22.171], [6.803, 9.264, 14.086], [9.134, 1.833, 17.078], [3.293, 8.803, 20.405], [0.094, 1.111, 15.538], [5.95, 1.661, 20.232], [8.602, 8.814, 15.054], [4.208, 7.647, 11.675], [0.739, 4.05, 11.652], [6.407, 1.865, 14.335], [8.935, 3.849, 20.147], [7.804, 0.361, 17.261], [4.758, 8.705, 16.705], [8.643, 0.674, 19.696], [9.78, 5.342, 12.251], [3.281, 1.89, 16.381], [5.328, 3.436, 15.345], [1.684, 6.891, 18.961], [8.975, 7.957, 18.774], [10.05, 10.482, 13.615], [1.286, 0.916, 12.484], [7.095, 4.444, 16.227], [5.799, 7.874, 15.069], [3.914, 5.616, 13.972], [0.078, 7.807, 16.478], [9.695, 6.611, 14.086], [7.986, 2.651, 15.663], [4.578, 4.329, 12.63], [1.998, 0.216, 18.842]]}, "structure_after_r2SCAN": {"cell_angstrom": [10.5, 10.5, 29.0], "elements": "Si O Si Si Si O O O O Si O O Si O O O O O Si O O Si O O Si Si O Si O Si O O O O Si O O Si O Si O O O Si Si O Si Si Si O Si O O O Si O O O O O O O O Si O O O O O Si O O Hf O Hf O O O O O O Hf O O O Hf Hf O Hf O O Hf Hf Hf O O Hf O Hf O O Hf Hf Hf O Hf O O O Hf O O Hf Hf Hf O O O O O O Hf O O Hf O O O O O O O O O O Hf O O Hf Hf O O O O O Th In In O Th O O O O O O Th O In O O O Th O In O", "tags": "0000100111000100000111001101100111011011100001101100001110011011110010002212121222122121222221112111211221222211221221211221112222211111121111111111111111111111111111", "positions_angstrom": [[8.664, 9.329, 6.012], [10.185, 8.838, 5.951], [7.684, 6.596, 5.865], [7.259, 2.282, 8.291], [8.942, 8.669, 10.922], [2.057, 10.131, 5.933], [5.978, 1.662, 7.497], [5.194, 5.456, 10.275], [6.033, 9.331, 12.214], [2.826, 2.389, 8.859], [9.453, 3.037, 5.018], [3.985, 9.291, 7.408], [4.941, 5.082, 6.038], [10.277, 0.276, 8.992], [10.035, 4.465, 7.267], [1.264, 8.725, 7.997], [8.048, 9.364, 7.532], [1.68, 3.224, 8.065], [7.469, 8.053, 8.332], [3.619, 10.415, 12.034], [3.561, 7.278, 9.224], [4.023, 3.357, 16.378], [6.226, 5.941, 5.522], [8.746, 0.332, 5.402], [5.284, 4.416, 8.981], [3.849, 6.453, 10.603], [8.416, 2.32, 7.176], [9.291, 1.047, 10.071], [4.153, 3.269, 9.126], [5.539, 1.998, 5.952], [4.389, 0.881, 5.681], [2.236, 9.586, 16.23], [10.322, 8.327, 10.134], [7.822, 1.36, 9.473], [3.386, 0.126, 6.723], [2.44, 1.952, 10.41], [0.539, 4.931, 9.702], [2.026, 5.938, 5.886], [9.03, 10.319, 11.158], [4.627, 9.241, 11.494], [6.748, 3.718, 8.887], [6.88, 1.986, 5.029], [7.811, 8.13, 5.264], [4.512, 8.522, 8.71], [0.859, 4.606, 8.181], [9.93, 2.305, 10.806], [2.298, 0.577, 11.349], [1.22, 8.806, 6.375], [2.676, 5.652, 14.894], [1.281, 5.34, 14.126], [9.922, 4.499, 5.638], [8.8, 5.603, 5.243], [1.813, 5.718, 7.487], [5.887, 7.891, 8.191], [1.387, 8.324, 15.641], [2.928, 5.292, 11.292], [8.295, 5.556, 15.136], [4.932, 5.23, 7.642], [3.539, 5.602, 5.42], [1.84, 9.9, 10.329], [2.986, 4.593, 16.108], [0.9, 5.006, 5.122], [4.773, 9.553, 9.907], [0.678, 9.438, 9.312], [7.79, 8.158, 9.912], [0.835, 8.649, 14.131], [4.967, 3.49, 5.728], [1.839, 7.519, 5.633], [2.568, 7.16, 15.612], [8.409, 1.913, 5.605], [7.998, 6.759, 7.48], [3.024, 1.074, 7.966], [5.906, 5.29, 22.415], [7.018, 3.54, 22.125], [3.558, 0.185, 19.916], [9.739, 10.538, 21.927], [4.733, 10.43, 18.348], [7.348, 1.791, 23.939], [3.064, 4.8, 19.747], [4.54, 1.788, 23.891], [9.738, 3.533, 21.923], [3.242, 10.537, 23.514], [4.749, 3.483, 17.817], [1.77, 10.537, 22.122], [7.02, 0.042, 22.125], [1.556, 0.938, 16.891], [0.654, 1.787, 22.404], [5.778, 5.278, 20.271], [0.656, 8.788, 22.407], [2.098, 8.788, 23.936], [2.097, 1.79, 23.93], [8.494, 3.538, 23.512], [0.656, 5.286, 22.405], [1.543, 3.42, 19.457], [8.26, 3.339, 18.156], [6.62, 5.926, 17.529], [5.907, 8.792, 22.413], [6.348, 8.879, 20.253], [10.177, 6.952, 19.743], [6.748, 8.715, 17.7], [4.49, 10.54, 21.931], [6.768, 6.946, 19.1], [3.238, 6.968, 19.87], [8.493, 10.54, 23.514], [7.35, 5.289, 23.941], [-0.131, 0.135, 19.707], [9.792, 1.788, 23.883], [4.54, 5.289, 23.89], [1.768, 7.038, 22.123], [5.904, 1.791, 22.414], [5.576, 0.02, 15.071], [8.873, 8.213, 12.455], [3.242, 7.037, 23.515], [3.24, 3.538, 23.514], [6.701, 10.497, 19.096], [9.737, 7.036, 21.923], [4.54, 8.787, 23.886], [8.366, 5.829, 19.902], [2.097, 5.287, 23.936], [3.111, 2.246, 19.937], [7.904, 0.586, 13.65], [8.496, 7.038, 23.515], [7.35, 8.794, 23.94], [0.434, 1.974, 20.377], [4.735, 3.584, 19.773], [4.571, 7.323, 18.506], [4.489, 7.038, 21.93], [9.792, 5.286, 23.88], [4.489, 3.538, 21.931], [1.769, 3.539, 22.118], [9.792, 8.783, 23.883], [5.638, 2.745, 12.556], [10.131, 10.412, 17.66], [0.229, 8.804, 20.37], [0.323, 4.912, 20.203], [8.743, 9.012, 16.988], [0.618, 2.61, 17.806], [7.018, 7.041, 22.13], [6.737, 9.302, 14.042], [9.024, 1.824, 17.05], [3.072, 8.863, 20.394], [-0.007, 1.146, 15.513], [5.753, 1.683, 20.19], [8.554, 8.864, 14.991], [4.128, 7.67, 11.653], [0.703, 4.013, 11.64], [6.355, 1.891, 14.32], [8.764, 3.845, 20.05], [7.678, 0.358, 17.177], [4.688, 8.705, 16.631], [8.508, 0.832, 19.547], [9.696, 5.206, 12.339], [3.131, 1.997, 16.32], [5.294, 3.452, 15.352], [1.505, 6.923, 18.969], [8.822, 7.86, 18.623], [9.985, 10.491, 13.583], [1.26, 1.025, 12.492], [7.119, 4.409, 16.36], [5.777, 7.889, 15.001], [3.954, 5.684, 13.926], [0.044, 7.854, 16.408], [9.698, 6.591, 14.074], [7.935, 2.635, 15.599], [4.59, 4.375, 12.592], [1.836, 0.282, 18.815]]}, "run_times": ["melt and quench of 2 cells with the learned potential PET-MAD, 64 runs (166 atoms): 2,127 to 7,478 s each on 4 vCPUs (AMD EPYC, Intel Xeon).", "r²SCAN relaxation, 128 runs (166 atoms): 109 to 1,569 s each on 16 vCPUs (AMD EPYC, Intel Xeon).", "HSE06 single point, 4 runs (166 atoms): 486 to 1,029 s each on 16 vCPUs (AMD EPYC, Intel Xeon)."]}